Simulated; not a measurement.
{"formula": "Mg6GaAl", "space_group": "Amm2", "property": "Bader charges", "method": {"name": "r²SCAN, with Bader's analysis of the density", "program": "our DFT code", "known_error": "In our tests on over 100 crystals, our DFT code's and VASP's mean charges of an element differed by 0.01 e in the median, and by about 0.3 e at most, in perchlorates, where our DFT code's match a calculation with all the electrons."}, "notes": ["Sites are numbered by element in the order of the structure's list, and are given only where an element's atoms differ by 0.05 e or more.", "A Bader charge is not an oxidation state: in a salt it's usually smaller, and in an alloy it also counts how the atoms share the space.", "Our own script averages the atoms' charges, and gives any maximum of the density on a bond between two like atoms of a non-metal or metalloid to those atoms.", "Electrons between the atoms, as in an electride, count as an atom's unless the density has a maximum there."], "caution": "The crystal's structure or ground state is in some doubt; see the notes after the results.", "structure": {"cell": {"a": 5.052, "b": 6.123, "c": 10.651}, "sites": [["Mg", "2a", 0, 0, 0], ["Mg", "2b", 0.5, 0, 0.1684], ["Mg", "4d", 0, 0.2462, 0.7471], ["Mg", "4e", 0.5, 0.2455, 0.4214], ["Ga", "2a", 0, 0, 0.4993], ["Al", "2b", 0.5, 0, 0.6704]], "relaxed_in": "r²SCAN", "starting_structure": "a calculated one from the Alexandria database"}, "values": {"mean_charges_e": {"Mg": 1.18, "Ga": -2.27, "Al": -2.61}, "charges_of_unlike_sites_e": {"Mg1": 0.99, "Mg2": 1.09, "Mg3": 1.25, "Mg4": 1.26}, "mean_basin_volumes_Å3": {"Mg": 10.0, "Ga": 39.9, "Al": 44.5}, "electrons_outside_the_atoms_per_formula_unit": 2.22}, "ground_state": {"method": "r²SCAN", "program": "our DFT code", "energy_above_hull_meV_per_atom": 66, "magnetic_order": "none"}, "notes_on_the_results": {"notes": ["The density has maxima away from the nuclei, whose 2.22 electrons per formula unit belong to no atom.", "The basins leave out 13% of the cell, where the density is under 0.001 electrons per bohr³ or belongs to no atom.", "The remaining notes are on the crystal's structure and ground state.", "Another structure of this formula, one from Alexandria in space group P4/mmm, lies 33 meV per atom below the crystal."]}, "run_times": {"this_property": ["Our DFT code, r²SCAN single point with Bader charges (8 atoms, 576 k-points): 45 s on 4 vCPUs (Intel Xeon)."]}}